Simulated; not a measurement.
{"formula": "ZrAsTe", "space_group": "Immm", "property": "Bader charges", "method": {"name": "r²SCAN, with Bader's analysis of the density", "program": "our DFT code", "known_error": "In our tests on over 100 crystals, our DFT code's and VASP's mean charges of an element differed by 0.01 e in the median, and by about 0.3 e at most, in perchlorates, where our DFT code's match a calculation with all the electrons."}, "notes": ["A Bader charge is not an oxidation state: in a salt it's usually smaller, and in an alloy it also counts how the atoms share the space.", "Our own script averages the atoms' charges, and gives any maximum of the density on a bond between two like atoms of a non-metal or metalloid to those atoms.", "Electrons between the atoms, as in an electride, count as an atom's unless the density has a maximum there.", "The values leave out spin–orbit coupling."], "values": {"mean_charges_e": {"Zr": 1.69, "As": -0.86, "Te": -0.83}, "mean_basin_volumes_Å3": {"Zr": 14.4, "As": 25.5, "Te": 32.4}}, "structure": {"cell": {"a": 3.776, "b": 5.709, "c": 13.434}, "sites": [["Zr", "4i", 0, 0, 0.375], ["As", "4g", 0, 0.2837, 0], ["Te", "4j", 0.5, 0, 0.2043]], "relaxed_in": "r²SCAN", "starting_structure": "a calculated one, made by putting other elements into a structure from the Materials Project or the Crystallography Open Database and relaxing it with the learned potential PET-OMat"}, "ground_state": {"method": "r²SCAN", "program": "our DFT code", "energy_above_hull_meV_per_atom": 0, "magnetic_order": "none"}, "notes_on_the_results": {"notes": ["The remaining notes are on the crystal's structure and ground state.", "Spin–orbit coupling takes the ground state's density of states at the Fermi level from 0.12 to 0.09 per eV per atom."]}, "run_times": {"this_property": ["Our DFT code, r²SCAN single point with Bader charges (6 atoms, 648 k-points): 20 s on 4 vCPUs (AMD EPYC)."]}}